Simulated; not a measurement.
{"formula": "Ag2CdGeTe4", "space_group": "I-4", "property": "effective masses", "method": {"name": "r²SCAN+rVV10 without spin–orbit coupling or phonons, as the bare bands' conductivity masses, averaged over each edge's carriers at 300 K", "program": "The DFT code and BoltzTraP2 26.3.1", "known_error": "In our tests against HSE06 with spin–orbit coupling, r²SCAN's mean masses were 8% off for the electrons of 12 semiconductors and 13% off for the holes of nine, which were mostly too light."}, "notes": ["A carrier's mass is the harmonic mean over directions.", "The distance to the next band is the least at one k-point, among the states within 0.1 eV of the edge.", "A density-of-states mass gives the effective density of states at 300 K, and can lie under the conductivity mass where a band isn't parabolic.", "Spin–orbit coupling on its heavy atoms can change the masses markedly.", "The remaining notes are on the crystal's structure and ground state.", "The ground state's two gaps alone don't show whether spin–orbit coupling has inverted the bands.", "r²SCAN+rVV10 puts Cu's and Ag's filled d levels too high, so such a compound's gap is typically 0.6 to 1.1 eV too narrow, and can close.", "With spin–orbit coupling a gap in r²SCAN+rVV10 is usually too narrow, unless the bands are inverted, so it needn't be nearer the real one than the gap without."], "values": {"electron_mass_mₑ": 0.074, "electron_masses_by_direction_mₑ": {"in the ab plane": 0.077, "along c": 0.07}, "electron_density_of_states_mass_mₑ": 0.063, "effective_density_of_conduction_states_at_300_K_per_cm3": 4e+17, "conduction_bottom_at": "Γ", "distance_to_the_next_conduction_band_eV": 1.54, "hole_mass_mₑ": 0.49, "hole_masses_by_direction_mₑ": {"in the ab plane": 0.53, "along c": 0.44}, "hole_density_of_states_mass_mₑ": 0.78, "effective_density_of_valence_states_at_300_K_per_cm3": 1.7e+19, "valence_top_at": "Γ", "distance_to_the_next_valence_band_eV": 0.0}, "structure": {"cell": {"a": 6.387, "c": 12.422}, "sites": [["Ag", "2a", 0, 0, 0], ["Ag", "2c", 0, 0.5, 0.25], ["Cd", "2b", 0, 0, 0.5], ["Ge", "2d", 0, 0.5, 0.75], ["Te", "8g", 0.2334, 0.2579, 0.8699]], "relaxed_in": "r²SCAN+rVV10", "starting_structure": "a calculated one, made by putting other elements into a structure from the Materials Project or the Crystallography Open Database and relaxing it with the learned potential PET-OMat"}, "ground_state": {"method": "r²SCAN+rVV10", "program": "dft", "energy_above_hull_meV_per_atom": 6, "magnetic_order": "none"}, "run_times": {"this_property": ["r²SCAN+rVV10 single point with band energies (8 atoms, 5×5×5 k-mesh, bands at 34 k-points): 24 s on 4 vCPUs (AMD EPYC).", "r²SCAN+rVV10 single point with band energies, 5 runs (8 atoms, 5×5×5 k-mesh): from 14 s (bands at 196 k-points) to 23 s (bands at 320 k-points) on 16 vCPUs (AMD EPYC), summing to 83 s.", "BoltzTraP2, band interpolation and Boltzmann transport (8 atoms, 4 bands, 717 irreducible k-points): 18 s on 4 vCPUs (AMD EPYC).", "Together these used 25 vCPU-minutes."]}}